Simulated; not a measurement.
{"formula": "AgAu5Zn6", "space_group": "Immm", "property": "Mössbauer parameters", "of": {"nucleus": "197Au"}, "method": {"name": "r²SCAN", "program": "dft", "known_error": "Those of linear gold(I) were 11 to 38% too small, and those of square-planar gold(III) up to 1.9 mm/s off, most of all where the measured one is near zero."}, "notes": ["Spin–orbit coupling is left out, which can move the gradients at and beside Au. In our tests it moved some heavy elements' by next to nothing, and Bi's in Bi₂Se₃ by over half.", "The line was fitted to shifts from −1.47 to +2.45 mm/s, so one outside that range may be further off."], "caution": "Some of these results are doubtful; see the notes after them.", "values": {"sites": {"Au1": {"isomer_shift_mm_per_s": null, "quadrupole_splitting_mm_per_s": 0.06}, "Au2": {"isomer_shift_mm_per_s": null, "quadrupole_splitting_mm_per_s": 0.22, "Vzz_1e21_V_per_m2": 2.1, "asymmetry": 0.01, "Vzz_axis": "along b"}, "Au3": {"isomer_shift_mm_per_s": null, "quadrupole_splitting_mm_per_s": 0.28, "Vzz_1e21_V_per_m2": 2.61, "asymmetry": 0.15, "Vzz_axis": "along b"}}}, "structure": {"cell": {"a": 4.402, "b": 6.453, "c": 13.192}, "sites": [["Ag", "2a", 0, 0, 0], ["Au", "2d", 0.5, 0, 0.5], ["Au", "4i", 0, 0, 0.3291], ["Au", "4j", 0.5, 0, 0.1582], ["Zn", "4h", 0, 0.24, 0.5], ["Zn", "8l", 0, 0.2549, 0.1684]], "relaxed_in": "r²SCAN", "starting_structure": "a calculated one from the Alexandria database"}, "ground_state": {"method": "r²SCAN", "program": "dft", "energy_above_hull_meV_per_atom": 7, "magnetic_order": "none"}, "notes_on_the_results": {"notes": ["The parameters are for atoms at rest. Velocities are for the γ ray of 77.3 keV. The splitting has the sign of eQVzz, for the ground level's tabulated quadrupole moment Q of +547 mb (Stone, IAEA, INDC(NDS)-0833, 2021). A site's number counts its element's sites in the structure's order.", "At Au1 the isomer shift comes out as +2.46 mm/s.", "At Au1, a coarser mesh of k-points changes the quadrupole splitting by 0.05 mm/s.", "So its gradient, in 10²¹ V/m², isn't given as a value: Vzz = +0.54 along c and η = 0.20.", "At Au2 the isomer shift comes out as +2.06 mm/s.", "At Au2, a coarser mesh of k-points changes the quadrupole splitting by 0.05 mm/s.", "At Au3 the isomer shift comes out as +2.18 mm/s.", "At Au3, a coarser mesh of k-points changes the quadrupole splitting by 0.05 mm/s.", "By Löwdin's projections in the DFT code, Au1's d orbitals hold 9.78 electrons, and dxy + dx²−y² − (dxz + dyz)/2 − dz² is 0.00, with z along the axis of Vzz; Au2's d orbitals hold 9.79 electrons, and dxy + dx²−y² − (dxz + dyz)/2 − dz² is 0.00, with z along the axis of Vzz; Au3's d orbitals hold 9.79 electrons, and dxy + dx²−y² − (dxz + dyz)/2 − dz² is 0.00, with z along the axis of Vzz. These counts move charge from anions to cations, so they compare only between sites with like neighbours, and to about 0.03 electron. A positive imbalance makes Vzz more positive, but uneven p orbitals, which aren't counted, often outweigh it.", "The isomer shift is against a source in Pt, from the density at the nucleus by a straight line that is fitted to the measured shifts of 12 sites. It misses those by nearly a fifth of their range, so the shift isn't given as a value."]}, "run_times": {"this_property": ["r²SCAN single point with electric field gradients (12 atoms, 1,024 k-points): 56 s on 4 vCPUs (Intel Xeon).", "r²SCAN single point with electric field gradients on a coarser k-mesh as a check (12 atoms, 480 k-points): 41 s on 4 vCPUs (Intel Xeon).", "r²SCAN single point (12 atoms, 480 k-points): 58 s on 4 vCPUs (AMD EPYC).", "Together these used 10 vCPU-minutes."]}}